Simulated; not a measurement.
{"formula": "LaMoPO", "space_group": "P4/nmm", "property": "band gap", "method": {"name": "HSE06, without phonons or spin–orbit coupling", "program": "dft", "known_error": "In our tests HSE06 closed several narrow gaps, of up to 0.3 eV, and an optical one of 0.75 eV. A zero can also be false where the real crystal has a lower symmetry."}, "notes": ["The calculation keeps the crystal's symmetry, so it could miss a gap that needs orbitals or charges to order, or atoms to pair."], "values": {"band_gap_eV": 0.0}, "structure": {"origin_choice": 2, "cell": {"a": 3.926, "c": 9.349}, "sites": [["La", "2c", 0.25, 0.25, 0.3623], ["Mo", "2a", 0.75, 0.25, 0], ["P", "2c", 0.25, 0.25, 0.8332], ["O", "2b", 0.75, 0.25, 0.5]], "relaxed_in": "r²SCAN", "starting_structure": "a calculated one from the Open Quantum Materials Database"}, "ground_state": {"method": "r²SCAN", "program": "dft", "energy_above_hull_meV_per_atom": 20, "band_gap_eV": 0.0, "magnetic_order": "none"}, "run_times": {"this_property": ["HSE06 single point with band energies (8 atoms, 147 k-points, bands at 7 k-points): 13 s on 16 vCPUs (AMD EPYC).", "HSE06 single point (8 atoms, 147 k-points): 10 s on 16 vCPUs (AMD EPYC).", "Together these used 6.1 vCPU-minutes."]}}